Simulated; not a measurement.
{"formula": "Ag4BeF6", "space_group": "Cc", "property": "orbital make-up of the electronic states", "method": {"name": "r²SCAN, with Löwdin's projections of the states", "program": "our DFT code", "known_error": "In our tests on 61 crystals, our DFT code and VASP agreed within 0.05 eV on a centre and 1 point on a share nine times in ten, but another choice of orbitals often changes a share by 10 to 60% of itself, and typically moves a centre by 0.1 eV, or by 0.3 for an early metal's d and 0.7 for a metal's p."}, "notes": ["Our DFT code projects the states on free atoms' orbitals, made orthogonal by Löwdin's method, and our own script averages over energy, so counts and shares are approximate.", "A shell's centre is the mean energy of the middle 80% of its filled states, over all its element's atoms, and its marks are the means around their 10% and 90% points. Its count includes its share of the bonds, so a formally empty shell has one too.", "What a shell has below the lowest energy that is counted, as in the 2s bands of N, O and F, is left out, so its count can be short.", "Energies are from the valence-band top, and states are counted down to −12 eV. A shell may have gaps between its marks, so its centre is a mean and needn't be a level. Weight in a distant band can pull a mark far out, and the centre too.", "The shares of the highest filled and the lowest empty state are means over any states that are degenerate with them. Those within 0.3 eV can differ, since a flatter band nearby can outweigh that state.", "The remaining notes are on the crystal's structure and ground state.", "r²SCAN puts Cu's and Ag's filled d levels too high, so such a compound's gap is typically 1 to 2 eV too narrow, and can close."], "caution": "Some of these results are doubtful; see the notes after them.", "values": {"filled_shells": {"Ag 4d": {"electrons_per_atom": 9.9, "centre_eV": -1.45, "lower_mark_eV": -3.4, "upper_mark_eV": -0.4}, "F 2p": {"electrons_per_atom": 5.7, "centre_eV": -4.12, "lower_mark_eV": -5.7, "upper_mark_eV": -1.7}}, "shares_within_0.3_eV_of_the_valence_band_top_percent": {"Ag 4d": 73, "F 2p": 26, "the rest": 2}, "shares_within_0.3_eV_of_the_conduction_band_bottom_percent": {"Ag 4d": 15, "F 2p": 8, "the rest": 77}, "shares_of_the_highest_filled_state_percent": {"Ag 4d": 72, "F 2p": 26, "the rest": 2}, "shares_of_the_lowest_empty_state_percent": {"Ag 4d": 17, "F 2p": 6, "the rest": 76}}, "structure": {"cell": {"a": 8.758, "b": 6.757, "c": 10.6, "beta": 107.5}, "sites": [["Ag", "4a", 0, 0.1125, 0], ["Ag", "4a", 0.074, 0.3053, 0.2645], ["Ag", "4a", 0.26, 0.3374, 0.6277], ["Ag", "4a", 0.3098, 0.1296, 0.8812], ["Be", "4a", 0.423, 0.2286, 0.1863], ["F", "4a", 0.0389, 0.0931, 0.6966], ["F", "4a", 0.1723, 0.1409, 0.455], ["F", "4a", 0.2513, 0.2905, 0.1056], ["F", "4a", 0.2898, 0.4565, 0.8376], ["F", "4a", 0.432, 0.1525, 0.3256], ["F", "4a", 0.4775, 0.056, 0.111]], "relaxed_in": "r²SCAN", "starting_structure": "a calculated one from the Alexandria database"}, "ground_state": {"method": "r²SCAN", "program": "our DFT code", "energy_above_hull_meV_per_atom": 16, "magnetic_order": "none"}, "notes_on_the_results": {"notes": ["The rest of the states lies in shells that aren't named, such as most elements' outer s, or in no orbital, as between the atoms. At the conduction-band bottom it is so large that the named shells are a poor description. Most metals' empty p shells aren't projected on, so their neighbours' counts and shares take in part of that weight."]}, "run_times": {"this_property": ["Our DFT code, r²SCAN single point with density of states (22 atoms, 75 k-points, 726-point k-mesh for the density of states): 2.7 min on 16 vCPUs (Intel Xeon)."]}}